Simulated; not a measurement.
{"material": "amorphous CaO on GaSb", "family": "amorphous insulators on silicon, germanium and other cubic channels", "design": {"channel": "GaSb", "host": "Ca", "guest": null, "share": 0.1, "nitrogen": 0}, "what": "one periodic stack of amorphous CaO and GaSb(001), with two interfaces", "formula": "Ca84Ga48O96Sb40", "method": "A stack is periodic, with two abrupt interfaces on GaSb(001), and has no native oxide, interlayer, hydrogen or fixed charge. Both of the channel's faces end in Ga. The insulator has just enough extra anions to take the electrons of the faces' cut bonds. The insulator was melted and quenched between the faces by the learned potential PET-MAD, with every mass set to 25 u, under restraints that keep the channel whole, its back bonds free of anions, the anions apart and the film unpolarised. Then r²SCAN relaxed it for up to about eight steps at one k-point, with the channel's inner planes held, and lined up the two sides by the potentials at their atoms. The insulator's edges are medians over 6 cells of the glass alone, which PET-MAD quenched and r²SCAN relaxed. They are from PBE0 with 1/ε∞ of exact exchange, in one snapshot of PET-MAD's zero-point and 300 K vibrations. The channel's edges are HSE06's at r²SCAN's lattice, with the valence edge raised as spin–orbit coupling raises r²SCAN's. The code is our DFT code, but for the channel's lattice and spin–orbit shift and the glass's ε∞, which are VASP's.", "check_against_measurements": {"summary": "This method failed its check, against internal photoemission from one group on 12 channels and photoemission from seven groups on silicon. Between channels, a change in the insulator's conduction edge over the channel's valence edge was 0.68 eV off (root mean square), where 0.5 was allowed and predicting no change gives 0.70. A change of insulator was 0.69 eV off for electrons, against 0.64, and 0.87 for holes, against 0.92. Without silica, both were about twice as far off as predicting no change. Against internal photoemission, the conduction edges of insulators other than silica lay 0.5 eV too low on silicon, on average, and 0.5 eV too high on germanium. Barriers for holes were 0.7 eV too high on average, and Al₂O₃'s and HfO₂'s on silicon 0.9 to 2.3 eV too high. Nine of the alloy channels weren't compared, SiGe among them. The channel's gap, which the barrier for electrons subtracts, is unchecked, as are the density, the permittivity and the bonds.", "properties": {}}, "caveats": ["The potential feels no long-range field, and it sets where the ions near the interface end up, and so the interface's dipole. Melting eight pairs again in r²SCAN moved their mean barriers by up to 0.7 eV, and the standard errors leave that out.", "A stack has a gap if r²SCAN gives it over 0.3 eV at its one k-point. The others are averaged in, and the mean is unsound if they are the majority.", "By our own rule, a cell is partly crystallised if its cations' strongest Bragg peak is over half a perfect crystal's. Glassy ones have 0.15 to 0.4 of it, and some lie between.", "The hybrid's gaps of these glasses can miss those of real films by about 2 eV either way. Silica's is 9.9 eV against a measured 8.9 (Afanas'ev and Stesmans, 2000)."], "this_stack": {"electron_barrier_ev": 1.29, "hole_barrier_ev": 2.961, "r2scan_gap_at_one_k_point_ev": 1.033}, "mean_of_all_stacks": {"electron_barrier_ev": 1.377, "hole_barrier_ev": 2.875, "percent_with_a_gap": 100.0}, "partly_crystallised": false, "strongest_bragg_peak_of_the_cations": 0.238, "mean_atom_of_the_channel_faces": {"bonds_to_insulator_anions": 2.0, "bonds_to_insulator_cations": 0.0, "bonds_along_the_face": 0.0, "share_with_under_four_bonds": 0.0}, "largest_force_left_ev_angstrom": 0.126, "quench_ps": 13.8, "structure_from_learned_potential": {"lattice_angstrom": [[12.272, 0.0, 0.0], [0.0, 12.272, 0.0], [0.0, 0.0, 39.436]], "sites_fractional": [["Ga", 0.9846, 0.9632, 0.3878], ["Ga", 0.2627, 0.2844, 0.3975], ["Ga", 0.0283, 0.5094, 0.3974], ["Ga", 0.2337, 0.7151, 0.3857], ["Ga", 0.5262, 0.0234, 0.3926], ["Ga", 0.7211, 0.2238, 0.3988], ["Ga", 0.472, 0.479, 0.3857], ["Ga", 0.7789, 0.773, 0.3912], ["Sb", 0.1224, 0.372, 0.3535], ["Sb", 0.3701, 0.1294, 0.3567], ["Sb", 0.1268, 0.8651, 0.3479], ["Sb", 0.3779, 0.6227, 0.3465], ["Sb", 0.6263, 0.3656, 0.3528], ["Sb", 0.8719, 0.1237, 0.3561], ["Sb", 0.6333, 0.8816, 0.3515], ["Sb", 0.8785, 0.6165, 0.3551], ["Ga", 0.9961, 0.2463, 0.3139], ["Ga", 0.2524, 0.0017, 0.3126], ["Ga", 0.9948, 0.7413, 0.3116], ["Ga", 0.2447, 0.4948, 0.3113], ["Ga", 0.4958, 0.247, 0.3129], ["Ga", 0.7542, 0.0047, 0.312], ["Ga", 0.5066, 0.7565, 0.3115], ["Ga", 0.75, 0.4986, 0.3133], ["Sb", 0.125, 0.125, 0.2723], ["Sb", 0.375, 0.375, 0.2723], ["Sb", 0.125, 0.625, 0.2723], ["Sb", 0.375, 0.875, 0.2723], ["Sb", 0.625, 0.125, 0.2723], ["Sb", 0.875, 0.375, 0.2723], ["Sb", 0.625, 0.625, 0.2723], ["Sb", 0.875, 0.875, 0.2723], ["Ga", 0.0, 0.0, 0.2334], ["Ga", 0.25, 0.25, 0.2334], ["Ga", 0.0, 0.5, 0.2334], ["Ga", 0.25, 0.75, 0.2334], ["Ga", 0.5, 0.0, 0.2334], ["Ga", 0.75, 0.25, 0.2334], ["Ga", 0.5, 0.5, 0.2334], ["Ga", 0.75, 0.75, 0.2334], ["Sb", 0.125, 0.375, 0.1945], ["Sb", 0.375, 0.125, 0.1945], ["Sb", 0.125, 0.875, 0.1945], ["Sb", 0.375, 0.625, 0.1945], ["Sb", 0.625, 0.375, 0.1945], ["Sb", 0.875, 0.125, 0.1945], ["Sb", 0.625, 0.875, 0.1945], ["Sb", 0.875, 0.625, 0.1945], ["Ga", 0.0, 0.25, 0.1556], ["Ga", 0.25, 0.0, 0.1556], ["Ga", 0.0, 0.75, 0.1556], ["Ga", 0.25, 0.5, 0.1556], ["Ga", 0.5, 0.25, 0.1556], ["Ga", 0.75, 0.0, 0.1556], ["Ga", 0.5, 0.75, 0.1556], ["Ga", 0.75, 0.5, 0.1556], ["Sb", 0.125, 0.125, 0.1167], ["Sb", 0.375, 0.375, 0.1167], ["Sb", 0.125, 0.625, 0.1167], ["Sb", 0.375, 0.875, 0.1167], ["Sb", 0.625, 0.125, 0.1167], ["Sb", 0.875, 0.375, 0.1167], ["Sb", 0.625, 0.625, 0.1167], ["Sb", 0.875, 0.875, 0.1167], ["Ga", 0.0008, 0.0009, 0.0752], ["Ga", 0.2508, 0.2475, 0.074], ["Ga", 0.0031, 0.4989, 0.0747], ["Ga", 0.248, 0.7512, 0.0786], ["Ga", 0.4941, 0.0078, 0.0764], ["Ga", 0.7572, 0.2449, 0.0776], ["Ga", 0.5029, 0.4998, 0.0788], ["Ga", 0.7507, 0.7518, 0.0753], ["Sb", 0.1225, 0.3669, 0.033], ["Sb", 0.3823, 0.1332, 0.0301], ["Sb", 0.1381, 0.8785, 0.0353], ["Sb", 0.3795, 0.6307, 0.0421], ["Sb", 0.6387, 0.3812, 0.0411], ["Sb", 0.8838, 0.1325, 0.034], ["Sb", 0.6216, 0.8866, 0.0389], ["Sb", 0.8939, 0.6412, 0.035], ["Ga", 0.9674, 0.2856, 0.9871], ["Ga", 0.2679, 0.982, 0.9902], ["Ga", 0.0697, 0.7223, 0.9935], ["Ga", 0.263, 0.5017, 0.0031], ["Ga", 0.5549, 0.2423, 0.997], ["Ga", 0.7425, 0.0178, 0.9982], ["Ga", 0.462, 0.7917, 0.0033], ["Ga", 0.7745, 0.5005, 0.0021], ["O", 0.9855, 0.7017, 0.6589], ["O", 0.5706, 0.8809, 0.9135], ["Ca", 0.5199, 0.9955, 0.8719], ["O", 0.6994, 0.8675, 0.6403], ["Ca", 0.5456, 0.5026, 0.597], ["Ca", 0.4592, 0.2827, 0.8487], ["Ca", 0.8561, 0.0287, 0.5267], ["O", 0.2874, 0.7609, 0.4278], ["Ca", 0.8841, 0.5537, 0.9301], ["O", 0.127, 0.6228, 0.401], ["O", 0.5447, 0.8857, 0.575], ["Ca", 0.6517, 0.9482, 0.4575], ["Ca", 0.0278, 0.4404, 0.7916], ["Ca", 0.6917, 0.515, 0.4267], ["O", 0.7637, 0.9198, 0.9641], ["O", 0.0538, 0.0317, 0.74], ["Ca", 0.5947, 0.4851, 0.5154], ["Ca", 0.8163, 0.0214, 0.6125], ["Ca", 0.1597, 0.8104, 0.8966], ["Ca", 0.0111, 0.7113, 0.8026], ["O", 0.2466, 0.5323, 0.4904], ["Ca", 0.5214, 0.5291, 0.9624], ["O", 0.8526, 0.9016, 0.5704], ["O", 0.1303, 0.8358, 0.8407], ["Ca", 0.211, 0.9262, 0.753], ["Ca", 0.3561, 0.8733, 0.6654], ["Ca", 0.2788, 0.9635, 0.8311], ["O", 0.7785, 0.6385, 0.6891], ["O", 0.5371, 0.0553, 0.488], ["O", 0.3329, 0.8314, 0.5331], ["O", 0.654, 0.1362, 0.9797], ["Ca", 0.1413, 0.7567, 0.684], ["Ca", 0.1773, 0.5686, 0.9358], ["Ca", 0.7338, 0.3152, 0.9452], ["O", 0.3939, 0.024, 0.6345], ["O", 0.6956, 0.6777, 0.539], ["Ca", 0.0404, 0.453, 0.5675], ["Ca", 0.6624, 0.7415, 0.9411], ["Ca", 0.5422, 0.2546, 0.5705], ["O", 0.1713, 0.5852, 0.7014], ["Ca", 0.569, 0.9924, 0.6229], ["Ca", 0.5119, 0.7816, 0.8208], ["O", 0.1415, 0.0852, 0.8756], ["O", 0.8112, 0.8416, 0.7339], ["O", 0.0228, 0.0473, 0.5024], ["O", 0.389, 0.8989, 0.9765], ["O", 0.3142, 0.3802, 0.6798], ["O", 0.8889, 0.3977, 0.5971], ["O", 0.1488, 0.3838, 0.7526], ["O", 0.8876, 0.8692, 0.8126], ["O", 0.4026, 0.1042, 0.841], ["Ca", 0.001, 0.2948, 0.6325], ["Ca", 0.0848, 0.6949, 0.6079], ["O", 0.072, 0.7694, 0.4926], ["O", 0.7999, 0.4114, 0.9025], ["Ca", 0.2022, 0.6972, 0.5321], ["O", 0.4884, 0.3388, 0.4934], ["Ca", 0.7659, 0.6671, 0.7443], ["O", 0.0547, 0.7418, 0.9467], ["O", 0.156, 0.6023, 0.9905], ["O", 0.3176, 0.3575, 0.8789], ["O", 0.7277, 0.1629, 0.5207], ["Ca", 0.9689, 0.583, 0.7052], ["Ca", 0.384, 0.4362, 0.4576], ["O", 0.9303, 0.1312, 0.5793], ["Ca", 0.7863, 0.5366, 0.5667], ["Ca", 0.3381, 0.3662, 0.7415], ["O", 0.1368, 0.5785, 0.8133], ["O", 0.0619, 0.3421, 0.8412], ["O", 0.1934, 0.0165, 0.9513], ["O", 0.2334, 0.2802, 0.5222], ["Ca", 0.5149, 0.7471, 0.5352], ["O", 0.5387, 0.607, 0.909], ["O", 0.2198, 0.92, 0.6975], ["O", 0.245, 0.7608, 0.6357], ["O", 0.4031, 0.3555, 0.5869], ["O", 0.6956, 0.7097, 0.4246], ["O", 0.3208, 0.183, 0.732], ["Ca", 0.2003, 0.2192, 0.8413], ["Ca", 0.3253, 0.4542, 0.5414], ["Ca", 0.8997, 0.8356, 0.937], ["Ca", 0.1981, 0.5935, 0.756], ["Ca", 0.9653, 0.3378, 0.8926], ["Ca", 0.5985, 0.0381, 0.542], ["Ca", 0.373, 0.1768, 0.499], ["Ca", 0.3859, 0.3018, 0.9332], ["O", 0.657, 0.3976, 0.5606], ["O", 0.9896, 0.3535, 0.517], ["Ca", 0.1615, 0.4802, 0.8626], ["Ca", 0.3594, 0.5754, 0.6861], ["O", 0.9437, 0.9408, 0.8941], ["Ca", 0.0408, 0.9719, 0.5934], ["Ca", 0.262, 0.7088, 0.83], ["Ca", 0.4979, 0.7348, 0.4282], ["Ca", 0.4273, 0.7675, 0.9174], ["O", 0.9753, 0.4383, 0.6702], ["Ca", 0.415, 0.9182, 0.485], ["Ca", 0.5398, 0.0075, 0.9528], ["O", 0.7129, 0.5552, 0.963], ["Ca", 0.7212, 0.8814, 0.7845], ["O", 0.3836, 0.5553, 0.7483], ["Ca", 0.3065, 0.1884, 0.6764], ["O", 0.2548, 0.6485, 0.8897], ["Ca", 0.4841, 0.4938, 0.7984], ["O", 0.7461, 0.3118, 0.4359], ["Ca", 0.0621, 0.1938, 0.543], ["O", 0.4222, 0.5654, 0.6329], ["Ca", 0.9674, 0.8942, 0.4627], ["Ca", 0.2686, 0.9434, 0.4212], ["O", 0.5093, 0.5422, 0.4277], ["Ca", 0.7888, 0.8556, 0.8657], ["O", 0.3751, 0.381, 0.4035], ["Ca", 0.1337, 0.3947, 0.6943], ["Ca", 0.1367, 0.3842, 0.4831], ["O", 0.8838, 0.8684, 0.4089], ["O", 0.6384, 0.9069, 0.8358], ["O", 0.6324, 0.1091, 0.4164], ["Ca", 0.0191, 0.9747, 0.8435], ["Ca", 0.961, 0.895, 0.7567], ["O", 0.6154, 0.73, 0.7762], ["Ca", 0.3495, 0.6781, 0.5976], ["O", 0.8033, 0.8911, 0.488], ["O", 0.4641, 0.7387, 0.6921], ["O", 0.2098, 0.0957, 0.7961], ["O", 0.5481, 0.3351, 0.9589], ["Ca", 0.4548, 0.7293, 0.7476], ["O", 0.8627, 0.3946, 0.98], ["Ca", 0.124, 0.1213, 0.4606], ["Ca", 0.3542, 0.9685, 0.5776], ["Ca", 0.862, 0.5485, 0.6393], ["O", 0.8055, 0.7111, 0.9044], ["Ca", 0.0412, 0.0728, 0.9241], ["O", 0.6957, 0.6093, 0.6138], ["Ca", 0.9407, 0.7683, 0.5406], ["Ca", 0.2983, 0.0503, 0.9053], ["Ca", 0.7949, 0.2596, 0.5684], ["O", 0.2126, 0.571, 0.5767], ["O", 0.9505, 0.6194, 0.5737], ["O", 0.4666, 0.9288, 0.4241], ["Ca", 0.2867, 0.4322, 0.6229], ["O", 0.4597, 0.5794, 0.5504], ["O", 0.9687, 0.2299, 0.9435], ["O", 0.3386, 0.8889, 0.8816], ["O", 0.6634, 0.1245, 0.5946], ["O", 0.3259, 0.4664, 0.9611], ["O", 0.0118, 0.4755, 0.4426], ["O", 0.4535, 0.128, 0.9187], ["O", 0.0974, 0.8191, 0.5649], ["O", 0.268, 0.0211, 0.4742], ["O", 0.4133, 0.32, 0.794], ["Ca", 0.6242, 0.695, 0.6614], ["O", 0.5042, 0.7089, 0.9682], ["Ca", 0.6287, 0.2164, 0.476], ["O", 0.5523, 0.7923, 0.48], ["O", 0.9563, 0.9694, 0.6468], ["Ca", 0.1492, 0.6489, 0.4562], ["Ca", 0.1426, 0.1865, 0.7487], ["Ca", 0.1657, 0.9383, 0.5213], ["O", 0.1046, 0.7725, 0.7561], ["Ca", 0.4134, 0.532, 0.8766], ["O", 0.4306, 0.1194, 0.5523], ["O", 0.0772, 0.9936, 0.4238], ["Ca", 0.7122, 0.7847, 0.587], ["O", 0.1244, 0.2092, 0.6794], ["Ca", 0.6749, 0.5254, 0.8808], ["Ca", 0.2783, 0.2154, 0.5758], ["O", 0.5536, 0.4379, 0.8501], ["O", 0.7383, 0.5203, 0.4799], ["Ca", 0.7261, 0.7149, 0.4845], ["Ca", 0.8717, 0.3976, 0.4745], ["Ca", 0.8506, 0.8256, 0.6736], ["O", 0.9281, 0.5839, 0.7651], ["O", 0.2231, 0.2708, 0.4424], ["O", 0.4216, 0.6289, 0.8291], ["Ca", 0.0762, 0.0347, 0.6843], ["O", 0.0447, 0.4893, 0.9075], ["O", 0.1447, 0.3277, 0.5985], ["Ca", 0.3867, 0.1427, 0.7828], ["O", 0.1853, 0.0563, 0.5667], ["O", 0.3584, 0.8462, 0.7906]]}, "structure_after_r2scan": {"lattice_angstrom": [[12.272, 0.0, 0.0], [0.0, 12.272, 0.0], [0.0, 0.0, 39.436]], "sites_fractional": [["Ga", 0.9819, 0.962, 0.3872], ["Ga", 0.2602, 0.2839, 0.3963], ["Ga", 0.0255, 0.5105, 0.3963], ["Ga", 0.231, 0.7151, 0.3853], ["Ga", 0.5229, 0.0226, 0.3919], ["Ga", 0.716, 0.2236, 0.3985], ["Ga", 0.4685, 0.479, 0.385], ["Ga", 0.7742, 0.7736, 0.3911], ["Sb", 0.1206, 0.3728, 0.3529], ["Sb", 0.3691, 0.1298, 0.3562], ["Sb", 0.1242, 0.8645, 0.3474], ["Sb", 0.3757, 0.623, 0.3458], ["Sb", 0.6238, 0.3655, 0.3525], ["Sb", 0.8706, 0.1244, 0.3565], ["Sb", 0.6322, 0.8834, 0.351], ["Sb", 0.8766, 0.6181, 0.355], ["Ga", 0.9952, 0.2459, 0.3137], ["Ga", 0.2515, 0.0013, 0.3126], ["Ga", 0.9934, 0.74, 0.3111], ["Ga", 0.2433, 0.4936, 0.3111], ["Ga", 0.495, 0.2469, 0.3125], ["Ga", 0.7549, 0.0059, 0.3119], ["Ga", 0.5066, 0.7566, 0.3114], ["Ga", 0.7497, 0.4981, 0.3134], ["Sb", 0.125, 0.125, 0.2723], ["Sb", 0.375, 0.375, 0.2723], ["Sb", 0.125, 0.625, 0.2723], ["Sb", 0.375, 0.875, 0.2723], ["Sb", 0.625, 0.125, 0.2723], ["Sb", 0.875, 0.375, 0.2723], ["Sb", 0.625, 0.625, 0.2723], ["Sb", 0.875, 0.875, 0.2723], ["Ga", 0.0, 0.0, 0.2334], ["Ga", 0.25, 0.25, 0.2334], ["Ga", 0.0, 0.5, 0.2334], ["Ga", 0.25, 0.75, 0.2334], ["Ga", 0.5, 0.0, 0.2334], ["Ga", 0.75, 0.25, 0.2334], ["Ga", 0.5, 0.5, 0.2334], ["Ga", 0.75, 0.75, 0.2334], ["Sb", 0.125, 0.375, 0.1945], ["Sb", 0.375, 0.125, 0.1945], ["Sb", 0.125, 0.875, 0.1945], ["Sb", 0.375, 0.625, 0.1945], ["Sb", 0.625, 0.375, 0.1945], ["Sb", 0.875, 0.125, 0.1945], ["Sb", 0.625, 0.875, 0.1945], ["Sb", 0.875, 0.625, 0.1945], ["Ga", 0.0, 0.25, 0.1556], ["Ga", 0.25, 0.0, 0.1556], ["Ga", 0.0, 0.75, 0.1556], ["Ga", 0.25, 0.5, 0.1556], ["Ga", 0.5, 0.25, 0.1556], ["Ga", 0.75, 0.0, 0.1556], ["Ga", 0.5, 0.75, 0.1556], ["Ga", 0.75, 0.5, 0.1556], ["Sb", 0.125, 0.125, 0.1167], ["Sb", 0.375, 0.375, 0.1167], ["Sb", 0.125, 0.625, 0.1167], ["Sb", 0.375, 0.875, 0.1167], ["Sb", 0.625, 0.125, 0.1167], ["Sb", 0.875, 0.375, 0.1167], ["Sb", 0.625, 0.625, 0.1167], ["Sb", 0.875, 0.875, 0.1167], ["Ga", 0.002, 0.0004, 0.075], ["Ga", 0.2483, 0.2488, 0.074], ["Ga", 0.0031, 0.4986, 0.0754], ["Ga", 0.2459, 0.7525, 0.0785], ["Ga", 0.4935, 0.0074, 0.0766], ["Ga", 0.7576, 0.2444, 0.0777], ["Ga", 0.5028, 0.4994, 0.0791], ["Ga", 0.751, 0.7515, 0.0758], ["Sb", 0.1214, 0.3695, 0.0328], ["Sb", 0.3794, 0.132, 0.0308], ["Sb", 0.1353, 0.8771, 0.0347], ["Sb", 0.3792, 0.6307, 0.0431], ["Sb", 0.6367, 0.3791, 0.0413], ["Sb", 0.8827, 0.1314, 0.0337], ["Sb", 0.6205, 0.8844, 0.0393], ["Sb", 0.8932, 0.6396, 0.0351], ["Ga", 0.9645, 0.2843, 0.9878], ["Ga", 0.2679, 0.9814, 0.9908], ["Ga", 0.065, 0.7183, 0.9936], ["Ga", 0.2631, 0.5042, 0.0036], ["Ga", 0.5501, 0.2395, 0.9974], ["Ga", 0.7368, 0.0184, 0.9988], ["Ga", 0.4601, 0.7894, 0.0039], ["Ga", 0.7724, 0.4982, 0.0029], ["O", 0.9743, 0.6968, 0.6587], ["O", 0.5641, 0.875, 0.9129], ["Ca", 0.5098, 0.9907, 0.872], ["O", 0.6889, 0.8651, 0.6403], ["Ca", 0.5337, 0.5027, 0.5968], ["Ca", 0.4486, 0.2794, 0.8494], ["Ca", 0.8477, 0.0299, 0.5264], ["O", 0.2837, 0.7637, 0.4273], ["Ca", 0.8788, 0.5525, 0.9302], ["O", 0.1265, 0.621, 0.4008], ["O", 0.5344, 0.8846, 0.5751], ["Ca", 0.6431, 0.9475, 0.457], ["Ca", 0.0184, 0.435, 0.792], ["Ca", 0.6852, 0.516, 0.4266], ["O", 0.7505, 0.9201, 0.9642], ["O", 0.0436, 0.0276, 0.7393], ["Ca", 0.583, 0.4833, 0.5153], ["Ca", 0.808, 0.0203, 0.6125], ["Ca", 0.1536, 0.8023, 0.8978], ["Ca", 0.0007, 0.7059, 0.803], ["O", 0.238, 0.5322, 0.4897], ["Ca", 0.5149, 0.5245, 0.9633], ["O", 0.8432, 0.9023, 0.57], ["O", 0.1208, 0.8299, 0.8424], ["Ca", 0.2017, 0.9217, 0.7531], ["Ca", 0.3446, 0.8711, 0.6652], ["Ca", 0.2679, 0.9581, 0.8317], ["O", 0.7671, 0.6335, 0.6891], ["O", 0.5293, 0.0554, 0.4878], ["O", 0.3239, 0.8335, 0.5319], ["O", 0.6497, 0.1355, 0.9802], ["Ca", 0.1304, 0.7522, 0.6835], ["Ca", 0.1714, 0.5582, 0.9362], ["Ca", 0.7281, 0.3188, 0.9475], ["O", 0.3834, 0.022, 0.6344], ["O", 0.6833, 0.6775, 0.5388], ["Ca", 0.0291, 0.4553, 0.5669], ["Ca", 0.6544, 0.7357, 0.9413], ["Ca", 0.5315, 0.2529, 0.5722], ["O", 0.161, 0.5808, 0.7012], ["Ca", 0.5587, 0.9904, 0.623], ["Ca", 0.5019, 0.7761, 0.8212], ["O", 0.1338, 0.0787, 0.8759], ["O", 0.8028, 0.8348, 0.7348], ["O", 0.0144, 0.0494, 0.5015], ["O", 0.3879, 0.8967, 0.977], ["O", 0.3038, 0.377, 0.6798], ["O", 0.8782, 0.3981, 0.5964], ["O", 0.1376, 0.3787, 0.7525], ["O", 0.8782, 0.8646, 0.8136], ["O", 0.3897, 0.1013, 0.8418], ["Ca", 0.99, 0.293, 0.6309], ["Ca", 0.0726, 0.6961, 0.6072], ["O", 0.0649, 0.7723, 0.4921], ["O", 0.793, 0.4079, 0.9029], ["Ca", 0.1938, 0.6985, 0.5317], ["O", 0.4788, 0.3386, 0.4924], ["Ca", 0.7559, 0.6603, 0.7444], ["O", 0.043, 0.7361, 0.9471], ["O", 0.1643, 0.6099, 0.9897], ["O", 0.3092, 0.355, 0.88], ["O", 0.719, 0.163, 0.5209], ["Ca", 0.9585, 0.5777, 0.7047], ["Ca", 0.3755, 0.4365, 0.4564], ["O", 0.9211, 0.1327, 0.5792], ["Ca", 0.7742, 0.5373, 0.5663], ["Ca", 0.3268, 0.3632, 0.742], ["O", 0.127, 0.5737, 0.8133], ["O", 0.0525, 0.3366, 0.8414], ["O", 0.1916, 0.0143, 0.9519], ["O", 0.2236, 0.2798, 0.5214], ["Ca", 0.5035, 0.7466, 0.5349], ["O", 0.5318, 0.6018, 0.9097], ["O", 0.2091, 0.9148, 0.6976], ["O", 0.2326, 0.7599, 0.6353], ["O", 0.3917, 0.3553, 0.5867], ["O", 0.6899, 0.7114, 0.4245], ["O", 0.3124, 0.1798, 0.7323], ["Ca", 0.1898, 0.2124, 0.8414], ["Ca", 0.313, 0.454, 0.5412], ["Ca", 0.8906, 0.8356, 0.9385], ["Ca", 0.186, 0.5896, 0.756], ["Ca", 0.9574, 0.3336, 0.8931], ["Ca", 0.5891, 0.0381, 0.5421], ["Ca", 0.365, 0.1775, 0.4988], ["Ca", 0.3796, 0.2966, 0.9342], ["O", 0.645, 0.3968, 0.561], ["O", 0.9823, 0.357, 0.5162], ["Ca", 0.1534, 0.4751, 0.8625], ["Ca", 0.3495, 0.5706, 0.6864], ["O", 0.9322, 0.9413, 0.8954], ["Ca", 0.0326, 0.9728, 0.5927], ["Ca", 0.2519, 0.7042, 0.8301], ["Ca", 0.4917, 0.7354, 0.4277], ["Ca", 0.4202, 0.7636, 0.9185], ["O", 0.9652, 0.4346, 0.6694], ["Ca", 0.4073, 0.9189, 0.484], ["Ca", 0.5396, 0.0026, 0.9529], ["O", 0.7074, 0.5485, 0.9636], ["Ca", 0.7127, 0.8739, 0.7851], ["O", 0.3727, 0.5516, 0.7485], ["Ca", 0.2985, 0.1858, 0.6764], ["O", 0.2471, 0.6412, 0.8903], ["Ca", 0.4743, 0.4907, 0.7985], ["O", 0.7401, 0.3107, 0.4358], ["Ca", 0.0531, 0.197, 0.5426], ["O", 0.4093, 0.5623, 0.6328], ["Ca", 0.9595, 0.897, 0.4622], ["Ca", 0.2633, 0.9456, 0.4204], ["O", 0.5038, 0.543, 0.427], ["Ca", 0.7767, 0.8536, 0.8672], ["O", 0.3715, 0.381, 0.4024], ["Ca", 0.1227, 0.3896, 0.6942], ["Ca", 0.1285, 0.3852, 0.4814], ["O", 0.8799, 0.869, 0.4082], ["O", 0.6283, 0.9038, 0.8355], ["O", 0.6274, 0.1092, 0.4157], ["Ca", 0.009, 0.9681, 0.8451], ["Ca", 0.952, 0.892, 0.7573], ["O", 0.606, 0.7235, 0.7766], ["Ca", 0.3371, 0.6757, 0.5978], ["O", 0.796, 0.891, 0.4881], ["O", 0.4519, 0.7364, 0.6921], ["O", 0.2003, 0.0898, 0.7958], ["O", 0.5415, 0.3312, 0.9592], ["Ca", 0.4446, 0.7255, 0.7477], ["O", 0.8625, 0.3947, 0.9805], ["Ca", 0.1174, 0.1233, 0.4597], ["Ca", 0.3444, 0.968, 0.5771], ["Ca", 0.8506, 0.5464, 0.639], ["O", 0.7988, 0.71, 0.9055], ["Ca", 0.0373, 0.0703, 0.9254], ["O", 0.6844, 0.6089, 0.6137], ["Ca", 0.9322, 0.7701, 0.54], ["Ca", 0.2931, 0.0471, 0.9052], ["Ca", 0.7837, 0.26, 0.5681], ["O", 0.2001, 0.5709, 0.5764], ["O", 0.9385, 0.6209, 0.5732], ["O", 0.4626, 0.9294, 0.4236], ["Ca", 0.275, 0.4298, 0.6226], ["O", 0.4473, 0.5791, 0.5503], ["O", 0.9699, 0.23, 0.9441], ["O", 0.331, 0.8835, 0.8821], ["O", 0.6534, 0.1225, 0.595], ["O", 0.3219, 0.4615, 0.9619], ["O", 0.0038, 0.4743, 0.4411], ["O", 0.4499, 0.1223, 0.9188], ["O", 0.0887, 0.8201, 0.5644], ["O", 0.2609, 0.023, 0.4736], ["O", 0.403, 0.3166, 0.7944], ["Ca", 0.6132, 0.6937, 0.6613], ["O", 0.4983, 0.7047, 0.9688], ["Ca", 0.6209, 0.2159, 0.4757], ["O", 0.5443, 0.7922, 0.4798], ["O", 0.9473, 0.9636, 0.6465], ["Ca", 0.1456, 0.6534, 0.4557], ["Ca", 0.1333, 0.1809, 0.7483], ["Ca", 0.1574, 0.9399, 0.5203], ["O", 0.0956, 0.7693, 0.7574], ["Ca", 0.4052, 0.5281, 0.8772], ["O", 0.4212, 0.1196, 0.5523], ["O", 0.0723, 0.9937, 0.4235], ["Ca", 0.7019, 0.7845, 0.5866], ["O", 0.1162, 0.2052, 0.6793], ["Ca", 0.6657, 0.5184, 0.8812], ["Ca", 0.2687, 0.2146, 0.5751], ["O", 0.545, 0.4332, 0.8499], ["O", 0.7286, 0.5198, 0.4801], ["Ca", 0.7165, 0.7154, 0.4846], ["Ca", 0.8644, 0.3986, 0.4735], ["Ca", 0.84, 0.8213, 0.6734], ["O", 0.919, 0.5779, 0.7655], ["O", 0.2173, 0.2721, 0.441], ["O", 0.4114, 0.6239, 0.8296], ["Ca", 0.0671, 0.0306, 0.6836], ["O", 0.0368, 0.4857, 0.907], ["O", 0.1332, 0.3267, 0.597], ["Ca", 0.3759, 0.1392, 0.7834], ["O", 0.176, 0.0565, 0.5659], ["O", 0.3489, 0.8408, 0.7912]]}, "definitions": "The barrier for holes is the channel's valence edge less the insulator's, and that for electrons is the insulator's conduction edge less the channel's. By our own rule, the glass's valence edge passes over one filled level for every 20 anions, which in oxides usually puts it 0.2 to 0.7 eV under the highest, and with nitrogen can put it further. Its conduction edge passes over up to as many empty levels that are spread over fewer than ten atoms.", "run_times": ["r²SCAN and HSE06 on the channel's crystal in our DFT code (8 atoms): 64 s on 16 vCPUs (AMD EPYC).", "melt, quench and vibrations of the glass with PET-MAD, 6 runs (112 atoms): 1,870 to 2,284 s each on 4 vCPUs (AMD EPYC).", "r²SCAN relaxation of the glass in our DFT code, 6 runs (112 atoms): 133 to 741 s each on 16 vCPUs (AMD EPYC).", "levels of the glass in our DFT code, once with HSE06 and twice with dielectric-dependent PBE0, 6 runs (112 atoms): 326 to 710 s each on 16 vCPUs (AMD EPYC, Intel Xeon).", "melt and quench of the insulator on the channel with PET-MAD, 10 runs (268 atoms): 1,091 to 1,712 s each on 16 vCPUs (AMD EPYC).", "r²SCAN relaxation of the stack in our DFT code, 10 runs (268 atoms): 513 to 1,572 s each on 16 vCPUs (AMD EPYC, Intel Xeon)."]}